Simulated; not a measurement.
{"formula": "TiTaCo2", "space_group": "P4/mmm", "property": "electric field gradients and quadrupole couplings", "method": {"name": "r²SCAN", "program": "dft", "known_error": "In our tests on 74 crystals, none a known magnet or with a U, 83 quadrupole couplings lay typically 10% from the measured ones, but small ones can be far off, and in four salts with nearly degenerate d orbitals Fe's Mössbauer splittings were mostly 1.6 to 3 times too large."}, "notes": ["The gradients are for atoms at rest. Vzz is the tensor's principal value of largest size. A coupling is the size of eQVzz/h, for the isotope's tabulated quadrupole moment Q (Stone, IAEA, INDC(NDS)-0833, 2021).", "Spin–orbit coupling is left out, which can move the gradients at and beside Ta. In our tests it moved some heavy elements' by next to nothing, and Bi's in Bi₂Se₃ by over half.", "The gradients are those of the magnetic state, whose order, uneven filling of the orbitals or slight distortion can give a site a gradient or an asymmetry that the structure's symmetry forbids. Where it makes a site's atoms differ, the largest is given. An NQR line leaves out the hyperfine field of that order, which would split it.", "The remaining notes are on the crystal's structure and ground state.", "r²SCAN puts the magnetic metals Cr, Fe and Co too low in energy beside many of their compounds, so one that has been made can seem unstable, most of all where that element is among its competing phases.", "r²SCAN can give a metal moments that are too large, or that the real one lacks, and can choose the wrong order."], "caution": "Some of these results are doubtful; see the notes after them.", "structure": {"cell": {"a": 3.026, "c": 6.075}, "sites": [["Ti", "1a", 0, 0, 0], ["Ta", "1b", 0, 0, 0.5], ["Co", "2h", 0.5, 0.5, 0.2418]], "relaxed_in": "r²SCAN", "starting_structure": "a calculated one from the Alexandria database"}, "values": {"sites": {"Ti": {"Vzz_1e21_V_per_m2": -1.09, "asymmetry": 0.0, "isotope": "49Ti", "quadrupole_coupling_size_MHz": 6.51, "highest_NQR_line_MHz": 1.4}, "Ta": {"Vzz_1e21_V_per_m2": 5.02, "asymmetry": 0.0, "isotope": "181Ta", "quadrupole_coupling_size_MHz": 385, "highest_NQR_line_MHz": 82.5}, "Co": {"Vzz_1e21_V_per_m2": -0.12, "asymmetry": 0.0, "Vzz_axis": "along c", "isotope": "59Co", "quadrupole_coupling_size_MHz": 1.18, "highest_NQR_line_MHz": 0.254}}}, "ground_state": {"method": "r²SCAN", "program": "dft", "energy_above_hull_meV_per_atom": 9, "magnetic_order": "ferromagnetic"}, "notes_on_the_results": {"notes": ["By Löwdin's projections, Co's d orbitals hold 7.74 electrons, and dxy + dx²−y² − (dxz + dyz)/2 − dz² is 0.00, with z along the axis of Vzz. These counts move charge from anions to cations, so they compare only between sites with like neighbours, and to about 0.03 electron. A positive imbalance makes Vzz more positive, but uneven p orbitals, which aren't counted, often outweigh it.", "At Ti and Ta, a coarser mesh of k-points may change the gradient by up to a quarter, or by 0.04 × 10²¹ V/m² where it is small."]}, "run_times": {"this_property": ["r²SCAN single point with electric field gradients, 2 runs (4 atoms, spin-polarised): 34 s (7,056 k-points) and 89 s (17,576 k-points) on 16 vCPUs.", "r²SCAN single point (4 atoms, 3,872 k-points, spin-polarised): 55 s on 4 vCPUs (AMD EPYC).", "Together these used 36 vCPU-minutes."]}}